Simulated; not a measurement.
{"formula": "PtAu8", "space_group": "I4/mmm", "property": "relaxed structure and formation energy", "method": {"name": "r²SCAN", "program": "dft", "known_error": "On alloys and other crystals with few anions or none in our tests, it missed measured formation enthalpies by 0.05 eV per atom and volumes by 1.5% on average. Its competing phases and elements may have used any of our builds. Put on one zero, their energies agreed within 0.13 meV per atom in nine of ten, but about one magnetic run in fifty ended in another state."}, "notes": ["A learned potential took the relaxation's first steps, and DFT finished it. No distortion of lower symmetry was looked for, except any that an order of spins or orbitals brings, so the crystal may be unstable against one.", "The values with spin–orbit coupling rest on a further run, with no atom moved. All the others leave it out.", "The hull is built from a list of measured and predicted phases of these elements, in the same method. Most of those were relaxed by a learned potential and then loosely by DFT, which in a few left the potential's cell as it was.", "In our tests the cohesive energies of 22 transition metals missed by 0.4 eV per atom on average, and a compound carries its elements' errors in proportion.", "The states at the Fermi level are averaged over about 0.1 eV.", "A label such as Au1 counts that element's sites, in the structure's order.", "The formation energy is relative to fcc Pt and fcc Au."], "caution": "Some of these results are doubtful; see the notes after them.", "structure": {"cell": {"a": 10.349, "c": 2.92}, "sites": [["Pt", "2a", 0, 0, 0], ["Au", "8h", 0.3351, 0.3351, 0], ["Au", "8i", 0.3332, 0, 0]], "relaxed_in": "r²SCAN", "before_relaxation": {"source": "a calculated one from the Alexandria database", "space_group": "I4/mmm", "cell": {"a": 10.417, "c": 2.969}, "sites": [["Pt", "2a", 0, 0, 0], ["Au", "8h", 0.3352, 0.3352, 0], ["Au", "8i", 0.3331, 0, 0]]}}, "values": {"formation_energy_eV_per_atom": 0.018, "energy_above_hull_meV_per_atom": 18, "cohesive_energy_eV_per_atom": 3.66, "band_gap_eV": 0.0, "states_at_fermi_level_per_eV_per_atom": 0.26, "unenhanced_sommerfeld_coefficient_mJ_per_K2_per_mol_of_atoms": 0.62, "density_g_per_cm3": 18.8, "volume_Å3_per_atom": 17.38, "magnetic_order": "none", "formation_energy_with_spin_orbit_eV_per_atom": 0.02, "band_gap_with_spin_orbit_eV": 0.0, "states_at_fermi_level_with_spin_orbit_per_eV_per_atom": 0.29, "dimensions_of_bonding": 3, "is_polar": false, "nearest_neighbours_Å": {"Pt–Au": 2.82, "Au–Au": 2.84}, "neighbours": {"Pt": "8 Au at 2.82 Å and 2 Pt at 2.92 Å", "Au1": "2 Pt at 2.82 Å and 8 Au (4 at 2.84, 2 at 2.89 and 2 at 2.92 Å)", "Au2": "10 Au (8 at 2.84 and 2 at 2.92 Å)"}, "lowest_mixture_of_other_formulas": [{"formula": "Au", "share_of_atoms": 0.889}, {"formula": "Pt", "share_of_atoms": 0.111}], "energy_above_that_mixture_meV_per_atom": 18}, "notes_on_the_results": {"notes": ["In a separate calculation of its elastic constants at 0 K, a strain lowered the structure's energy, so it came out mechanically unstable. These values are for it undistorted.", "Another structure of this formula, one from Alexandria in space group I4/mmm too but with its atoms arranged differently, lies 11 meV per atom below the crystal. That structure has a formation energy of 0.006 eV per atom and 17.3 Å³ per atom, and is listed with 9 atoms in its primitive cell. On its own mesh of k-points, that structure's gap is zero in r²SCAN.", "No lower state came from starting with parallel or opposed spins."]}, "run_times": {"relaxation_and_ground_state": ["The learned potential PET-MAD, first guess at the structure, which DFT may not use (9 atoms): 14 s on 4 vCPUs (AMD EPYC).", "r²SCAN single point, 7 runs: from 6 s (9 atoms, 192 k-points, light settings) to 32 s (18 atoms, 96 k-points, spin-polarised, light settings) on 4 vCPUs (Intel Xeon), summing to 1.7 min.", "r²SCAN single point, 2 runs (18 atoms, 96 k-points, spin-polarised, light settings): 18 to 20 s each on 16 vCPUs (Intel Xeon).", "r²SCAN relaxation, 2 runs (9 atoms, 6 steps): 15 s (375 k-points) and 16 s (648 k-points) on 16 vCPUs (Intel Xeon).", "r²SCAN single point with band energies (9 atoms, 375 k-points, bands at 159 k-points): 18 s on 16 vCPUs (Intel Xeon).", "r²SCAN single point with density of states (9 atoms, 135 k-points, 1,080-point k-mesh for the density of states): 24 s on 4 vCPUs (Intel Xeon).", "r²SCAN+SOC single point with density of states (9 atoms, 135 k-points, 1,080-point k-mesh for the density of states): 38 s on 16 vCPUs (Intel Xeon).", "Together these used 43 vCPU-minutes."]}}